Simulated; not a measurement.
{"property": "core-level binding energies and their shifts (XPS)", "surface": "GaN(10-10), with one NH₂ on each top Ga and one H on each top N", "species": "What this step leaves on the surface.", "step": "Surface group's replacement, on GaN(10-10), with one NH₂ on each top Ga and one H on each top N: H₂S replaces a surface NH₂ with SH, releasing NH₃", "equation": "NH₂* + H₂S → SH* + NH₃", "notation": "A star marks what is bound to the surface.", "molecules": ["H₂S, hydrogen sulfide", "NH₃, ammonia"], "structure_from": "r²SCAN+rVV10 in our DFT code relaxed it, after a search with a learned potential. In that functional the step's energy is -0.68 eV, where a negative one is downhill. That doesn't show that the step occurs, and the product may have lower forms.", "series": ["Core levels after a step on several surfaces: H₂S replaces a surface NH₂ with SH, releasing NH₃, changing the surface", "Core levels after a step on GaN(10-10), with one NH₂ on each top Ga and one H on each top N: HY replaces a surface NH₂ with Y, releasing NH₃, changing the molecule HY"], "slab": "The slab was cut from the bulk crystal, with 4 bilayers and the same ending on its back. That and the lowest 2 bilayers are held. The best arrangements from annealing with the learned potential PET-MAD-S were at most 0.01 eV lower in DFT. Here its cell has 48 Ga, 59 N, 35 H and S in all, on 0.99 nm², which makes 1.01 of the added species per nm².", "definition": "A binding energy is the energy that takes one electron out of that atom's core shell, with the other electrons relaxed and the nuclei held, as in the main line of an X-ray photoelectron spectrum (XPS). It counts from the clean face's vacuum level, with the substrate's own lines held where they are on the clean face, as spectra are aligned in practice. A measured spectrum counts from the sample's Fermi level, and so lies several eV lower, so it's the distances between the lines here, the substrate's included, that compare with one. A shift is this line less the other, so that a positive one is a higher binding energy. Its initial-state part is the change in the depth of the shell's Kohn–Sham level without a hole, and its final-state part is the rest, which is negative where the hole is better screened. Satellites, multiplets and vibrations are left out.", "method": "Plane-wave PAW DFT in VASP 6.6.1, in r²SCAN, HSE06 and PBEsol, all on that one structure, with a cutoff of 450 eV, real-space projectors, Gaussian smearing of 0.05 eV, the Γ point, and the Coulomb kernel cut off across the vacuum. The PAW files are Ga_d, N_GW, H and S_GW. Each energy is the difference of two self-consistent total energies, with and without the hole (ΔSCF). The hole is spherical and has no spin, and the rest of the core is frozen. The runs have no spin. The electron leaves the slab. Our own classical correction turns the thin slab, with a hole in every cell, into a thick solid with one hole. It treats the hole as a charge in a layered dielectric (after Komsa and Pasquarello, Phys. Rev. Lett. 110, 095505, 2013), whose permittivity is the slab's own answer to a field in r²SCAN. With a hole the bands' fillings are held, with few or no empty bands, so VASP's warnings of too few bands and of their order are expected. The energy is minimised until a step gains under 3 meV, or for at most 16 steps (twice, if those still gain over 30), in PBEsol from the ground state's orbitals, and then in each other functional from the last one's. That aims at the state which grows out of the ground state, though where the hole pulls an empty level down, electrons can drift into it. Charges are Bader's, from critic2, and count the hole's own. They're only a rough guide to a shift, since a hole makes its atom's basin swell, and the border between two atoms of one element moves easily. So a species' gain of Bader electrons overstates what the hole draws from the slab, most of all where its atom is bonded to the surface. A bond here is a distance within about 0.4 Å of the sum of two covalent radii.", "scale": "The calculation gives only differences, so each functional is made to match one measured line of each element, which no shift depends on: S 2p3/2 at 170.2 eV in H2S gas (as given by Jolly, 1980); Ga 2p3/2 at 1116.4 eV from the Fermi level in gallium (as given by the X-Ray Data Booklet), with HSE06 made to match r²SCAN on GaMe3 gas instead; N 1s at 405.52 eV in NH3 gas (as given by Jana and Herbert, 2023). ", "known_errors": "Our lab check was on OH, water and small molecules on oxides, half of them on TiO₂. r²SCAN missed 14 measured shifts between two lines of one element in one sample by 0.30 eV on average, or 11% of their mean size (HSE06 by 0.31 eV and PBEsol by 0.29 eV), and by 1.1 at most, and had the right sign in 14 of the 14 of 0.2 eV or more. It missed 4 distances between lines of unlike elements by 0.34 eV on average, or 0.16% (HSE06 by 0.26 eV and PBEsol by 0.53 eV), and by 0.5 at most. That met our own marks. It had no case like this one, with such a species on this sort of substrate, so these values' errors may be larger. The scale of Ga is set in a metallic crystal, and carries over to other materials less well. On such scales r²SCAN's binding energies of gases were off from measurements by -0.1 to +0.1 eV for Sn, -1.2 to -0.3 eV for Ti, -1.1 to -0.3 eV for Cr, +0.3 to +0.4 eV for Fe and +0.2 to +0.9 eV for Co (at most 0.3%), and no other element was tested. A distance between such a line and another element's has that error too, and shifts between like compounds should be surer. On the molecules by which we chose the PAW files, r²SCAN's shifts differed on average from those of all-electron PySCF, whose whole core relaxes, by 0.29 eV for S (6%; 6 molecules; 0.05 eV in the final-state part alone), 0.04 eV for Ga (2%; 4 molecules; 0.29 eV in the final-state part alone) and 0.04 eV for N (1%; 8 molecules; 0.02 eV in the final-state part alone). In tests on a few insulators and semiconductors, a line moved by 0.03 eV on average and 0.16 at most with the holes twice as far apart, at the same coverage (21 holes, in PBEsol); by 0.03 eV on average and 0.10 at most with a thicker slab (9 holes, in PBEsol); by 0.01 eV on average and 0.08 at most with a finer k-mesh (15 holes, in PBEsol); by 0.03 eV on average and 0.13 at most with a cutoff of 600 eV and exact projectors (9 holes, in r²SCAN). Between our thin slabs of one compound, the distance of the substrate's own lines from each other varies by up to about 0.4 eV (0.7 in SrTiO₃). No shift of a surface species from a free molecule was checked against measurements, and such a one also has the error of the face's vacuum level. The lines are for this coverage, and include the field of the species in the other cells. In three PBEsol tests outside metals, a quarter of the coverage moved a line by 0.14 to 0.37 eV, or 14 to 27% of the species' change to the vacuum level. A line also depends on its structure: bonds 0.02 Å shorter moved one molecule's Hf 4f by 0.22 eV.", "substrate": {"about": "Its own lines are of a hole on one atom near the clean slab's middle, which is only 6 Å under its outermost atoms, moved by their initial-state shifts to the mean of that element's atoms there.", "binding_energy_eV": {"Ga 2p3/2": {"r²SCAN": 1121.02, "HSE06": 1121.1, "PBEsol": 1120.82}, "N 1s": {"r²SCAN": 401.07, "HSE06": 401.18, "PBEsol": 401.23}}, "electronic_permittivity_in_the_slab's_middle_in_r²SCAN": 5.3, "change_of_the_vacuum_level_from_the_clean_face's_in_r²SCAN_eV": 0.42}, "lines": [{"line": "S 2p3/2", "atom": "S1", "which_is": "S in SH, bonded to H, and to Ga of the surface", "atoms_like_it_with_itself": 1, "bond_lengths_ang": {"H": [1.36], "surface Ga": [2.26]}, "hydrogen_bonds": ["accepted from N, 2.56 Å from the H", "accepted from N, 2.40 Å from the H", "donated to N, 2.02 Å from the H"], "height_over_the_clean_face's_outermost_heavy_atom_ang": 0.4, "binding_energy_eV": {"r²SCAN": 166.12, "HSE06": 166.18, "PBEsol": 166.12}, "shifts": [{"from": "free H2S's S bonded to 2 H", "eV": {"r²SCAN": -4.08, "HSE06": -4.02, "PBEsol": -4.08}, "initial-state_part_in_r²SCAN_eV": -1.4, "final-state_part_in_r²SCAN_eV": -2.68}], "in_r²SCAN": {"bader_charge_without_and_with_the_hole_e": [-0.63, -0.37], "species'_gain_of_bader_electrons_with_the_hole": 0.41, "correction_for_the_hole's_images_already_included_eV": 3.66}}, {"line": "Ga 2p3/2", "atom": "Ga2", "which_is": "surface Ga bonded to 3 N, and to S of the species", "atoms_like_it_with_itself": 1, "bond_lengths_ang": {"N": [1.94, 1.95, 1.95], "species S": [2.26]}, "height_over_the_clean_face's_outermost_heavy_atom_ang": -1.8, "binding_energy_eV": {"r²SCAN": 1121.31, "HSE06": 1121.39, "PBEsol": 1121.1}, "shifts": [{"from": "the substrate's own line", "eV": {"r²SCAN": 0.29, "HSE06": 0.29, "PBEsol": 0.29}, "initial-state_part_in_r²SCAN_eV": 0.2, "final-state_part_in_r²SCAN_eV": 0.09}], "in_r²SCAN": {"bader_charge_without_and_with_the_hole_e": [1.53, 1.81], "correction_for_the_hole's_images_already_included_eV": 3.48}}], "agreement_of_the_functionals": {"shifts_whose_sign_they_agree_on": 2, "shifts_whose_sign_they_disagree_on": 0, "their_mean_span": "0.03 eV, or 2% of the shifts' mean size"}, "clean_face's_top_atoms'_binding_energies_in_r²SCAN_eV": ["Ga bonded to 4 N, 1.7 Å deep: 1121.12", "Ga bonded to 4 N, 2.7 Å deep: 1121.24"], "structure": {"about": "In Å, with z along the outward normal. The atoms with lines are numbered, and the rest of the species and the slab's nearest atoms follow.", "cell_ang": [[10.845, 0.0, 0.0], [-4.937, 9.095, 0.0], [0.0, 0.0, 25.0]], "atoms": ["S1 0.00 0.00 0.00", "Ga2 -0.28 0.60 -2.16", "H -0.94 -0.99 -0.08", "N -1.39 -0.69 -3.11", "N 1.41 0.82 -3.10", "N -1.20 2.32 -2.27", "N -2.83 -1.59 -0.41", "H -2.92 -0.89 0.32", "H 2.25 0.85 -0.06", "H -1.36 2.67 -1.32", "H 1.10 -1.89 -1.32", "H -1.70 -3.38 -1.32", "H -3.52 -2.31 -0.21", "Ga -3.08 -0.92 -2.16", "Ga -0.45 -2.38 -3.14", "Ga 2.34 -0.87 -3.14", "Ga 2.52 2.12 -2.15", "Ga -1.68 -0.13 -4.94", "Ga 1.11 1.39 -4.94", "Ga -2.92 2.17 -3.14", "Ga -0.13 3.68 -3.14", "N 1.28 -2.24 -2.27", "N 2.91 1.54 -0.40", "N -1.52 -3.74 -2.26"]}, "run_times": ["the ground state of a slab in VASP, in PBEsol and then r²SCAN and then HSE06, with its answer to a field (143 atoms): 2,309 s on 16 vCPUs (Intel Xeon).", "a core hole of a slab in VASP, in PBEsol and then r²SCAN and then HSE06, 2 runs (143 atoms): 1,286 to 1,555 s each on 16 vCPUs (AMD EPYC, Intel Xeon)."]}